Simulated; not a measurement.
{"material": "amorphous Ge₃₁Sb₃₁Se₃₈", "family": "infrared chalcogenide glasses", "design": {"base": "Ge", "second": "Sb", "second_percent": 31, "third": "Se", "third_percent": 38, "fourth": null, "fourth_percent": 0}, "nominal_atomic_percent": {"Ge": 31.0, "Sb": 31.0, "Se": 38.0}, "method": "One cell of this glass, which learned potentials quenched from the melt and DFT then relaxed. One cell's values scatter about the glass's. The melts were cooled under a load, which was chosen to bring six trial glasses near their measured densities. So fast a quench leaves more disorder than a real glass has, and the composition may really crystallise or unmix. VASP then calculated the cells in r²SCAN+rVV10 at one k-point, without spin. A learned potential proposes how the ions follow a strain or a field, and directions in which it slides are pinned. That can leave one cell's modulus a fifth too high. The moduli are Voigt's averages, an upper bound. Neighbours are counted within 0.4 Å of the sum of their covalent radii but not across four-membered rings, and their means are over the atoms. The mean bond length averages each kind of bond's median. The formation energy is from the elements' crystals and molecules, with no correction. The electrons' responses are plain r²SCAN's. The spectrum is of independent electrons on a finer mesh, with the empty bands raised by HSE06's shift. Tauc's line is fitted where α is 100,000 to 400,000 per cm. The index is at 1550 nm, from that spectrum alone. The index leaves out the defects' absorption, below the Tauc gap or under 0.25 eV in r²SCAN. A nearly gapless cell's index can be a fifth from the others'.", "check_against_measurements": {"summary": "Against measurements on chalcogenide films and glasses, this method's mean error, and its root-mean-square error in a change, were: density 3% low and 4% (32 cases, and 1 with no value); Young's modulus 14% low and 20% (32 cases); index 7% high and 11% (18 cases); dielectric constant κ 4% high and 24% (8 cases, and 2 with no value); Tauc gap 22% low and 29% (27 cases). Over amorphous materials of all sorts, they were 1% high and 2% for 50 bond lengths, and 1% high and 13% for 53 coordination numbers. Between like materials the Tauc gap did no better than predicting no change. There were too few cases to judge dielectric constant κ. No formation energy or thermal conductivity was compared.", "properties": {"density": {"bar": "met", "least_change_taken_as_resolved": "10%"}, "Young's modulus": {"bar": "missed, with an error in a change of 20%, against a bar of 13% and 44% for predicting no change", "least_change_taken_as_resolved": "22%"}, "refractive index": {"bar": "missed, with an error in a change of 11%, against a bar of 3.5% and 22% for predicting no change", "least_change_taken_as_resolved": "13%"}, "mean bond length": {"bar": "missed, with an error in a change of 2.7% among films, against a bar of 2% and 22% for predicting no change", "least_change_taken_as_resolved": "4%"}, "mean coordination number": {"bar": "missed, with an error in a change of 13% (15% among films), against a bar of 10% and 69% for predicting no change", "least_change_taken_as_resolved": "17%"}}, "failed": {"Tauc gap, between like materials": "an error in a change of 29%, against a bar of 9% and 24% for predicting no change"}}, "atoms_in_the_cell": {"Ge": 32, "Sb": 32, "Se": 39}, "density_g_per_cm3": 5.12, "youngs_modulus_gpa": 25.246, "mean_coordination": 2.951, "mean_bond_length_angstrom": 2.588, "formation_energy_ev_per_atom": -0.044, "bulk_modulus_gpa": 19.421, "shear_modulus_gpa": 9.836, "failures": [], "structure_from_the_learned_potential": {"cubic_cell_side_angstrom": 14.393, "positions_angstrom": {"Ge": [[4.991, 1.226, 7.839], [5.793, 11.796, 8.508], [6.527, 8.032, 6.246], [9.366, 9.446, 8.166], [10.35, 0.148, 2.23], [2.76, 7.699, 12.697], [7.743, 10.637, 9.611], [12.318, 4.825, 3.512], [10.353, 7.465, 9.263], [10.883, 2.285, 10.412], [11.769, 13.581, 10.748], [12.843, 9.861, 10.074], [2.035, 9.665, 1.339], [10.127, 12.189, 1.509], [14.342, 7.451, 7.068], [12.818, 9.302, 1.516], [2.75, 1.032, 2.564], [9.877, 4.39, 11.272], [2.978, 11.891, 0.91], [12.864, 10.454, 6.059], [3.959, 4.522, 13.226], [5.257, 4.645, 6.239], [3.107, 12.773, 5.508], [1.422, 13.405, 1.991], [12.663, 0.997, 2.198], [7.689, 10.619, 13.71], [13.817, 8.183, 3.468], [6.47, 12.789, 13.683], [3.232, 0.844, 13.385], [3.552, 0.688, 4.837], [0.766, 5.05, 11.223], [12.975, 6.968, 11.276]], "Sb": [[3.957, 5.578, 9.349], [4.47, 9.859, 11.708], [9.364, 0.286, 4.68], [0.795, 12.134, 4.32], [7.194, 9.214, 1.577], [0.689, 1.664, 13.27], [8.267, 11.35, 3.149], [9.616, 7.831, 2.399], [6.123, 0.418, 5.526], [13.838, 13.884, 0.307], [10.147, 3.504, 0.236], [3.937, 9.927, 8.914], [5.68, 11.962, 5.812], [13.191, 2.802, 9.24], [13.965, 1.125, 4.571], [5.095, 13.93, 9.983], [3.872, 12.616, 12.903], [4.67, 6.624, 2.909], [1.109, 11.961, 11.723], [7.353, 0.158, 11.77], [2.418, 1.576, 7.118], [2.395, 4.854, 3.844], [1.707, 9.409, 3.973], [13.575, 0.019, 8.892], [9.189, 12.739, 10.465], [8.914, 1.785, 8.659], [11.851, 0.115, 6.261], [11.074, 2.789, 6.887], [7.163, 6.029, 14.144], [4.524, 2.452, 11.671], [6.548, 13.451, 1.951], [7.231, 9.005, 11.638]], "Se": [[1.866, 7.037, 10.065], [11.285, 0.918, 12.356], [4.553, 1.211, 0.991], [4.866, 3.587, 4.198], [3.215, 5.717, 6.82], [11.585, 5.372, 12.575], [8.957, 13.647, 8.066], [0.163, 9.273, 14.26], [8.786, 1.427, 0.974], [8.85, 5.675, 9.535], [4.687, 11.724, 2.554], [12.311, 11.513, 2.278], [11.124, 8.173, 0.346], [2.343, 13.419, 7.726], [13.687, 3.619, 5.18], [1.702, 5.246, 13.563], [12.773, 11.703, 11.889], [14.351, 6.083, 2.54], [7.295, 5.848, 5.857], [3.805, 8.153, 0.795], [12.518, 6.473, 8.774], [5.982, 3.421, 8.156], [9.523, 2.838, 4.573], [8.768, 5.291, 1.848], [10.867, 8.672, 11.271], [1.026, 0.053, 11.087], [4.902, 6.44, 12.138], [12.372, 7.924, 5.383], [1.613, 3.052, 2.029], [5.859, 8.1, 8.573], [0.42, 9.823, 7.413], [5.324, 4.51, 0.824], [2.489, 3.378, 10.213], [4.813, 8.72, 4.826], [7.879, 3.946, 12.644], [8.589, 9.274, 5.942], [11.362, 10.836, 8.185], [9.871, 11.606, 13.585], [12.57, 3.293, 1.464]]}}, "structure_relaxed_by_dft": {"cubic_cell_side_angstrom": 14.448, "positions_angstrom": {"Ge": [[5.19, 1.181, 7.813], [5.965, 11.867, 8.549], [6.452, 8.012, 6.251], [9.363, 9.564, 8.135], [10.442, 0.195, 2.349], [2.904, 7.858, 12.438], [7.928, 10.841, 9.757], [12.296, 4.974, 3.258], [10.325, 7.56, 9.2], [11.028, 2.338, 10.563], [12.554, 14.001, 10.914], [12.969, 9.815, 9.87], [2.054, 9.704, 1.279], [10.198, 12.29, 1.542], [14.419, 7.263, 7.056], [12.828, 9.301, 1.488], [2.66, 1.011, 2.682], [9.918, 4.501, 11.194], [2.97, 11.976, 0.915], [12.975, 10.278, 5.937], [4.062, 4.597, 13.285], [5.269, 4.593, 6.208], [3.118, 12.741, 5.632], [1.368, 13.406, 2.056], [12.775, 1.012, 2.242], [7.699, 10.689, 13.774], [13.897, 8.133, 3.37], [6.442, 12.854, 13.68], [3.169, 0.868, 13.611], [3.492, 0.601, 4.93], [0.839, 4.991, 11.337], [12.985, 7.006, 11.239]], "Sb": [[4.032, 5.503, 9.389], [4.628, 9.936, 11.683], [9.313, 0.197, 4.781], [0.785, 12.134, 4.417], [7.191, 9.353, 1.635], [0.579, 1.596, 13.381], [8.257, 11.53, 3.124], [9.6, 7.904, 2.476], [6.119, 0.347, 5.388], [13.841, 13.777, 0.315], [10.259, 3.301, 0.053], [4.055, 10.015, 8.922], [5.739, 11.979, 5.84], [13.254, 2.736, 9.165], [13.958, 1.383, 4.665], [5.253, 13.998, 9.999], [3.821, 12.78, 12.984], [4.656, 6.663, 2.832], [0.836, 11.905, 12.366], [7.49, 0.112, 11.814], [2.535, 1.479, 7.273], [2.361, 4.919, 3.83], [1.674, 9.451, 3.913], [13.622, 14.447, 8.462], [9.478, 12.832, 10.633], [8.951, 1.785, 8.965], [11.771, 0.489, 6.329], [10.851, 3.085, 7.046], [7.412, 6.076, 14.194], [4.474, 2.449, 11.802], [6.524, 13.583, 1.881], [7.368, 9.049, 11.667]], "Se": [[1.941, 6.972, 10.03], [11.226, 1.469, 12.818], [4.482, 1.37, 1.158], [4.802, 3.583, 4.142], [3.181, 5.519, 6.888], [11.543, 5.49, 12.591], [9.083, 13.746, 8.219], [0.139, 9.276, 14.271], [8.777, 1.507, 1.244], [8.739, 5.878, 9.623], [4.749, 11.74, 2.496], [12.31, 11.44, 2.409], [11.16, 8.059, 0.401], [2.464, 13.354, 7.903], [13.455, 3.886, 5.169], [1.781, 5.154, 13.626], [12.746, 11.591, 11.644], [0.005, 6.089, 2.326], [7.289, 5.867, 5.833], [3.828, 8.191, 0.746], [12.447, 6.448, 8.748], [6.202, 3.376, 8.054], [9.27, 2.742, 4.778], [8.699, 5.52, 1.961], [10.99, 8.749, 11.185], [0.745, 14.371, 11.271], [4.97, 6.471, 12.128], [12.493, 7.727, 5.307], [1.479, 3.02, 2.202], [5.842, 8.073, 8.591], [0.481, 9.651, 7.323], [5.516, 4.548, 0.761], [2.518, 3.286, 10.275], [4.627, 8.596, 4.876], [7.995, 3.945, 12.628], [8.474, 9.351, 5.932], [11.451, 10.831, 7.999], [9.955, 11.554, 13.74], [12.635, 3.262, 1.382]]}}, "run_times": ["melt and quench on a learned NEP in LAMMPS, and an anneal on PET-MAD-S 1.6, 6 runs (97 to 103 atoms): 1,110 to 1,207 s each on 4 vCPUs (AMD EPYC).", "r²SCAN+rVV10 relaxation in VASP, 6 runs (97 to 103 atoms): 480 to 1,191 s each on 16 vCPUs (AMD EPYC, Intel Xeon).", "r²SCAN response to a field in VASP, 4 runs (97 to 103 atoms): 1,460 to 3,499 s each on 16 vCPUs (AMD EPYC, Intel Xeon).", "r²SCAN+rVV10 force constants in VASP, 4 runs (97 to 103 atoms): 322 to 504 s each on 16 vCPUs (Intel Xeon).", "r²SCAN+rVV10 elastic constants in VASP, 6 runs (97 to 103 atoms): 605 to 1,240 s each on 16 vCPUs (AMD EPYC, Intel Xeon).", "HSE06 levels in VASP, 4 runs (97 to 103 atoms): 158 to 250 s each on 16 vCPUs (AMD EPYC, Intel Xeon).", "r²SCAN optical spectrum in VASP, 4 runs (97 to 103 atoms): 410 to 705 s each on 16 vCPUs (AMD EPYC, Intel Xeon)."]}